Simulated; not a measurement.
{"formula": "Hf7Co2As2", "space_group": "Imm2", "property": "plasma frequency and Fermi velocity", "method": {"name": "r²SCAN", "program": "The DFT code and BoltzTraP2 26.3.1", "known_error": "In our tests on 28 metals, its plasma frequencies missed the measured ones by 13% in the median and were mostly too high, most of all in the magnets Fe and FeSn, at 1.7 and 2.6 times the measured."}, "notes": ["BoltzTraP2 interpolated the bands from 181 irreducible k-points. The sums over the Fermi surface are at 300 K, without spin–orbit coupling. The plasma frequency is Drude's, unscreened. All electrons are taken to have one mean free path λ, which isn't calculated. Correlations that make electrons heavier are left out.", "The remaining notes are on the crystal's structure and ground state.", "r²SCAN puts the magnetic metals Cr, Fe and Co too low in energy beside many of their compounds, so one that has been made can seem unstable, most of all where that element is among its competing phases."], "structure": {"cell": {"a": 3.508, "b": 13.734, "c": 8.587}, "sites": [["Hf", "2a", 0, 0, 0], ["Hf", "4d", 0, 0.1256, 0.4123], ["Hf", "4d", 0, 0.3168, 0.622], ["Hf", "4d", 0, 0.3588, 0.2613], ["Co", "4d", 0, 0.2384, 0.9298], ["As", "2a", 0, 0, 0.6621], ["As", "2b", 0, 0.5, 0.7556]], "relaxed_in": "r²SCAN", "starting_structure": "a calculated one from the Alexandria database"}, "values": {"plasma_frequency_eV": 3.04, "rms_fermi_velocity_1e5_m_per_s": 3.15, "resistivity_times_mean_free_path_1e-16_ohm_m2": 18.0, "lowest_plasma_frequency_eV": 1.25, "highest_plasma_frequency_eV": 4.89, "resistivity_times_mean_free_path_along_best_axis_1e-16_ohm_m2": 7.31, "resistivity_times_mean_free_path_along_worst_axis_1e-16_ohm_m2": 89.0}, "ground_state": {"method": "r²SCAN", "program": "dft", "energy_above_hull_meV_per_atom": 46, "magnetic_order": "none"}, "notes_on_the_results": {"notes": ["The plasma frequency is 4.89 eV along a, 1.48 along c and 1.25 along b, with a root mean square of 3.04. On their own k-mesh, these sums have 0.67 states per eV and atom at the Fermi level.", "The resistivity times λ is 7.31 × 10⁻¹⁶ Ω m² along a, 53.8 along c and 89.0 along b, with a harmonic mean of 18.0."]}, "run_times": {"this_property": ["r²SCAN single point with band energies, 3 runs (11 atoms, 225 k-points): from 31 s (bands at 78 k-points) to 49 s (bands at 320 k-points) on 16 vCPUs, summing to 2.1 min.", "BoltzTraP2, band interpolation and Boltzmann transport, 2 runs (11 atoms, 7 bands): 3 s (78 irreducible k-points) and 4 s (181 irreducible k-points) on 4 vCPUs (Intel Xeon).", "Together these used 34 vCPU-minutes."]}}